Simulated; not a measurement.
{"formula": "LaNiO3", "space_group": "Pm-3m", "property": "plasma frequency and Fermi velocity", "method": {"name": "r²SCAN+U (U = 2.4 eV on Ni)", "program": "The DFT code and BoltzTraP2 26.3.1", "known_error": "In our tests on 28 metals, its plasma frequencies missed the measured ones by 13% in the median and were mostly too high, most of all in the magnets Fe and FeSn, at 1.7 and 2.6 times the measured."}, "notes": ["BoltzTraP2 interpolated the bands from 140 irreducible k-points. The sums over the Fermi surface are at 300 K, without spin–orbit coupling. The plasma frequency is Drude's, unscreened. All electrons are taken to have one mean free path λ, which isn't calculated. Correlations that make electrons heavier are left out.", "These figures depend on the U, and this method can leave a real Mott insulator metallic.", "These are the figures of the magnetic order that is given, and can change much with that order.", "The remaining notes are on the crystal's structure and ground state.", "r²SCAN+U can choose the wrong magnetic order, or give one to a crystal that really has none."], "caution": "The crystal's structure or ground state is in some doubt; see the notes after the results.", "structure": {"cell": {"a": 3.83}, "sites": [["La", "1a", 0, 0, 0], ["Ni", "1b", 0.5, 0.5, 0.5], ["O", "3c", 0, 0.5, 0.5]], "relaxed_in": "r²SCAN+U (U = 2.4 eV on Ni)", "starting_structure": "a calculated one from the Open Quantum Materials Database"}, "values": {"plasma_frequency_eV": 3.46, "rms_fermi_velocity_1e5_m_per_s": 6.99, "resistivity_times_mean_free_path_1e-16_ohm_m2": 29.4, "spin_polarisation_of_current_percent": 100}, "ground_state": {"method": "r²SCAN+U", "program": "dft", "energy_above_hull_meV_per_atom": 21, "magnetic_order": "ferromagnetic"}, "notes_on_the_results": {"notes": ["The mean plasma frequency is 3.46 eV for the majority spin and 0.00 eV for the minority spin, which add in squares. In these sums the two spins have 0.11 and 0.00 states per eV and atom. With one relaxation time, the current's spin polarisation is 100%, in favour of the majority spin.", "The remaining notes are on the crystal's structure and ground state.", "The crystal lies 21 meV per atom above another structure of this formula, a measured one (COD 1000308) in space group R-3c.", "The Ni ions lie on a symmetry axis and, by a rough count from the net moment, may have their d level partly filled, and no run started from a Jahn–Teller distortion that alternates from ion to ion. So r²SCAN+U could have missed a gap that needs such a distortion, or an order of the orbitals or charges.", "The crystal comes out as a metal with its U, which suits insulators: a U favours moments, and an order of charges or orbitals that would open a gap can be missed."]}, "run_times": {"this_property": ["r²SCAN+U single point with band energies, 3 runs (5 atoms, 1,458 k-points, spin-polarised): from 12 s (bands at 60 k-points) to 20 s (bands at 320 k-points) on 4 vCPUs (AMD EPYC), summing to 46 s.", "BoltzTraP2, band interpolation and Boltzmann transport, 2 runs (5 atoms, 2 bands): 7 s (60 irreducible k-points) and 9 s (140 irreducible k-points) on 4 vCPUs (AMD EPYC).", "Together these used 4.1 vCPU-minutes."]}}